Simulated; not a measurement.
{"material": "amorphous In₁₀Te₉₀", "family": "selector and phase-change alloys", "design": {"base": "Te", "second": "In", "second_percent": 10, "third": null, "third_percent": 0, "fourth": null, "fourth_percent": 0}, "nominal_atomic_percent": {"In": 10.0, "Te": 90.0}, "method": "One cell of this glass, which learned potentials quenched from the melt and DFT then relaxed. One cell's values scatter about the glass's. The melts were cooled under a load, which was chosen to bring six trial glasses near their measured densities. So fast a quench leaves more disorder than a real glass has, and the composition may really crystallise or unmix. VASP then calculated the cells in r²SCAN+rVV10 at one k-point, without spin. A cell counts as relaxed if no force is over 0.15 eV/Å. A learned potential proposes how the ions follow a strain or a field, and directions in which it slides are pinned. That can leave one cell's modulus a fifth too high. The moduli are Voigt's averages, an upper bound. Neighbours are counted within 0.4 Å of the sum of their covalent radii but not across four-membered rings, and their means are over the atoms. The mean bond length averages each kind of bond's median. The formation energy is from the elements' crystals and molecules, whose runs had their own cutoff and k-meshes, with no correction. The electrons' responses are plain r²SCAN's. The spectrum is of independent electrons on a finer mesh, with the empty bands raised by HSE06's shift. Tauc's line is fitted where α is 100,000 to 400,000 per cm. The index is at 1550 nm, from that spectrum alone. The index leaves out the defects' absorption, below the Tauc gap or under 0.25 eV in r²SCAN. A nearly gapless cell's index can be a fifth from the others'.", "check_against_measurements": {"summary": "Against measurements on chalcogenide films and glasses, this method's mean error, and its root-mean-square error in a change, were: density 3% low and 4% (32 cases, and 1 with no value); Young's modulus 14% low and 20% (32 cases); index 7% high and 11% (18 cases); dielectric constant κ 4% high and 24% (8 cases, and 2 with no value); Tauc gap 22% low and 29% (27 cases). Over amorphous materials of all sorts, they were 1% high and 2% for 50 bond lengths, and 1% high and 13% for 53 coordination numbers. Between like materials the Tauc gap did no better than predicting no change. There were too few cases to judge dielectric constant κ. No formation energy or thermal conductivity was compared.", "properties": {"density": {"bar": "met", "least_change_taken_as_resolved": "10%"}, "Young's modulus": {"bar": "missed, with an error in a change of 20%, against a bar of 13% and 44% for predicting no change", "least_change_taken_as_resolved": "22%"}, "refractive index": {"bar": "missed, with an error in a change of 11%, against a bar of 3.5% and 22% for predicting no change", "least_change_taken_as_resolved": "13%"}, "mean bond length": {"bar": "missed, with an error in a change of 2.7% among films, against a bar of 2% and 22% for predicting no change", "least_change_taken_as_resolved": "4%"}, "mean coordination number": {"bar": "missed, with an error in a change of 13% (15% among films), against a bar of 10% and 69% for predicting no change", "least_change_taken_as_resolved": "17%"}}, "failed": {"Tauc gap, between like materials": "an error in a change of 29%, against a bar of 9% and 24% for predicting no change"}}, "atoms_in_the_cell": {"In": 10, "Te": 90}, "density_g_per_cm3": 5.815, "youngs_modulus_gpa": 21.619, "mean_coordination": 2.64, "mean_bond_length_angstrom": 2.888, "formation_energy_ev_per_atom": 0.013, "bulk_modulus_gpa": 17.205, "shear_modulus_gpa": 8.376, "failures": [], "structure_from_the_learned_potential": {"cubic_cell_side_angstrom": 15.178, "positions_angstrom": {"In": [[12.559, 8.791, 6.037], [14.062, 12.567, 7.04], [10.204, 3.976, 13.628], [12.744, 0.379, 14.026], [4.899, 3.678, 5.249], [7.152, 3.956, 9.284], [1.311, 4.205, 6.528], [10.592, 1.842, 2.131], [0.524, 6.13, 10.07], [11.623, 5.336, 4.262]], "Te": [[9.981, 5.988, 1.985], [7.228, 6.816, 6.308], [14.383, 2.737, 14.481], [12.703, 12.289, 11.229], [12.796, 0.851, 11.099], [8.343, 8.603, 3.342], [0.678, 13.921, 1.308], [3.909, 10.898, 13.1], [14.625, 6.919, 7.238], [7.423, 7.167, 12.503], [1.309, 13.969, 7.616], [6.718, 0.992, 3.673], [9.376, 14.48, 3.116], [4.102, 4.2, 8.793], [13.132, 3.823, 12.221], [14.347, 13.104, 13.582], [8.08, 0.864, 6.438], [3.708, 7.715, 12.5], [1.654, 2.113, 12.407], [10.742, 10.392, 3.93], [1.173, 9.467, 7.223], [0.173, 3.713, 4.039], [8.835, 10.033, 7.664], [6.149, 12.323, 9.973], [5.081, 7.96, 9.508], [11.774, 14.025, 7.434], [13.174, 0.407, 1.797], [3.556, 11.681, 7.319], [6.482, 6.768, 0.107], [2.51, 11.738, 1.414], [14.964, 10.244, 1.615], [3.743, 1.353, 14.593], [1.979, 11.464, 11.086], [5.467, 9.452, 7.013], [11.933, 13.225, 2.777], [6.599, 10.693, 4.238], [7.391, 3.87, 14.849], [10.657, 6.563, 6.596], [14.447, 10.756, 4.961], [9.144, 14.084, 12.466], [13.841, 1.365, 5.143], [3.28, 1.959, 6.868], [10.012, 0.907, 10.214], [5.791, 13.062, 0.721], [2.783, 11.662, 4.294], [4.921, 13.661, 4.066], [5.882, 1.41, 12.165], [13.385, 6.456, 13.45], [5.561, 13.082, 12.625], [4.116, 3.749, 2.547], [3.567, 5.932, 6.521], [1.715, 5.264, 15.067], [2.228, 8.496, 9.686], [6.048, 6.777, 3.146], [13.495, 7.561, 10.946], [2.109, 5.64, 2.94], [8.264, 3.707, 2.502], [12.341, 8.702, 1.833], [2.129, 1.183, 1.696], [10.176, 6.746, 12.863], [9.926, 3.666, 10.629], [6.066, 9.702, 0.314], [6.307, 0.599, 0.719], [7.837, 6.831, 9.086], [1.6, 0.101, 5.212], [8.89, 12.217, 10.424], [11.732, 10.159, 12.73], [11.684, 11.684, 15.17], [4.25, 9.04, 3.437], [2.371, 5.151, 12.164], [13.754, 7.084, 3.644], [8.858, 12.53, 15.113], [12.674, 4.911, 7.731], [13.306, 1.107, 7.941], [7.017, 1.038, 9.056], [5.52, 13.665, 6.865], [3.644, 1.41, 10.521], [8.156, 10.122, 13.738], [14.58, 10.835, 9.251], [12.057, 4.349, 0.843], [0.247, 9.357, 14.217], [1.192, 14.04, 11.863], [0.215, 3.521, 8.998], [9.008, 12.003, 5.677], [2.517, 7.915, 15.126], [10.053, 1.198, 14.479], [7.571, 3.935, 6.217], [11.196, 2.644, 4.855], [11.535, 10.107, 8.404], [6.155, 4.289, 12.132]]}}, "structure_relaxed_by_dft": {"cubic_cell_side_angstrom": 15.336, "positions_angstrom": {"In": [[12.392, 9.444, 5.578], [14.513, 12.66, 7.338], [10.482, 4.275, 13.648], [12.576, 0.439, 14.043], [5.374, 3.788, 5.283], [7.585, 4.097, 9.319], [1.862, 3.576, 6.464], [10.727, 1.992, 2.045], [0.755, 5.894, 10.32], [11.879, 5.53, 4.373]], "Te": [[9.985, 6.194, 2.235], [8.283, 7.144, 6.61], [14.164, 2.852, 14.885], [12.851, 12.365, 11.305], [13.009, 0.935, 11.251], [7.78, 8.519, 3.368], [0.663, 14.122, 1.133], [3.766, 11.19, 13.474], [14.314, 6.617, 7.347], [7.647, 7.407, 12.686], [1.579, 14.081, 7.761], [7.005, 1.035, 4.46], [9.554, 14.743, 3.245], [4.549, 4.835, 8.764], [13.428, 4.149, 12.482], [14.334, 13.059, 13.681], [8.655, 0.736, 6.718], [3.678, 7.578, 12.688], [1.39, 2.005, 12.873], [10.54, 10.51, 3.638], [1.064, 9.329, 7.302], [0.184, 3.562, 4.23], [8.674, 10.263, 7.632], [6.078, 12.202, 10.141], [5.108, 7.714, 9.652], [11.948, 13.616, 7.756], [13.105, 0.262, 1.578], [3.619, 11.605, 7.376], [6.473, 6.718, 0.006], [2.653, 12.186, 1.421], [15.234, 10.482, 1.551], [3.874, 1.259, 14.922], [1.727, 11.702, 10.919], [5.571, 9.427, 6.949], [11.943, 13.253, 2.66], [6.136, 10.65, 4.342], [7.562, 4.149, 14.915], [11.395, 6.919, 6.898], [14.737, 10.984, 5.106], [9.032, 14.18, 12.604], [14.094, 0.999, 5.097], [4.165, 2.172, 7.333], [10.325, 1.184, 10.383], [6.09, 13.316, 0.869], [2.782, 12.012, 4.284], [4.975, 14.212, 4.429], [5.615, 1.584, 12.098], [13.624, 6.747, 13.524], [5.384, 13.214, 12.655], [4.12, 3.648, 2.693], [3.557, 5.957, 6.313], [1.601, 5.141, 0.003], [2.212, 8.311, 9.75], [5.651, 6.817, 2.93], [13.548, 7.013, 10.697], [2.115, 5.539, 3.167], [8.35, 3.946, 2.346], [12.638, 9.078, 1.552], [2.086, 1.165, 1.751], [10.41, 7.156, 13.297], [10.207, 3.946, 10.612], [5.707, 10.031, 0.044], [6.257, 0.751, 1.031], [8.111, 7.127, 9.49], [1.521, 15.27, 5.257], [8.842, 12.264, 10.674], [11.611, 10.143, 12.583], [11.685, 11.502, 15.081], [3.728, 9.371, 3.461], [2.406, 4.877, 12.537], [13.864, 7.432, 3.666], [8.762, 12.841, 15.235], [13.314, 4.0, 7.883], [13.41, 0.773, 7.781], [7.212, 1.195, 9.038], [5.594, 13.606, 7.174], [3.171, 1.41, 10.818], [7.976, 10.288, 13.908], [14.737, 10.693, 9.481], [12.175, 4.53, 0.878], [0.615, 9.52, 14.41], [0.916, 14.157, 11.895], [0.433, 3.313, 8.959], [8.847, 12.022, 5.455], [2.616, 7.726, 15.326], [9.929, 1.487, 14.491], [8.057, 4.343, 6.228], [11.427, 2.813, 4.763], [11.478, 10.518, 8.199], [6.14, 4.316, 11.954]]}}, "run_times": ["melt and quench on a learned NEP in LAMMPS, and an anneal on PET-MAD-S 1.6, 6 runs (100 atoms): 1,067 to 1,591 s each on 4 vCPUs (AMD EPYC).", "r²SCAN+rVV10 relaxation in VASP, 6 runs (100 atoms): 1,676 to 3,238 s each on 16 vCPUs (AMD EPYC).", "r²SCAN response to a field in VASP (100 atoms): 4,805 s on 16 vCPUs (AMD EPYC).", "r²SCAN+rVV10 force constants in VASP (100 atoms): 1,023 s on 16 vCPUs (AMD EPYC).", "r²SCAN+rVV10 elastic constants in VASP, 6 runs (100 atoms): 1,058 to 2,074 s each on 16 vCPUs (AMD EPYC).", "HSE06 levels in VASP, 4 runs (100 atoms): 238 to 354 s each on 16 vCPUs (AMD EPYC).", "r²SCAN optical spectrum in VASP, 4 runs (100 atoms): 491 to 1,118 s each on 16 vCPUs (AMD EPYC, Intel Xeon).", "r²SCAN response to a field in VASP, with no result, 3 runs: 134 to 147 s each on 16 vCPUs (AMD EPYC)."]}